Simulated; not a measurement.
{"formula": "SrAl(PO4)2", "space_group": "P-3m1", "property": "band gap", "method": {"name": "HSE06, without phonons or spin–orbit coupling", "program": "dft", "known_error": "In our tests HSE06 and r²SCAN disagreed on which magnets are half-metals, as on Co₂MnSi and Co₂FeSi, and we have no test of one spin's gap against measurement."}, "notes": ["HSE06 exaggerates a metal's splitting of the spins, and can make a half-metal of one that really has no such gap, or no moments.", "The calculation keeps the crystal's symmetry, so it could miss a gap that needs orbitals or charges to order, or atoms to pair.", "The remaining notes are on the crystal's structure and ground state.", "r²SCAN can give a metal moments that are too large, or that the real one lacks, and can choose the wrong order."], "caution": "The crystal's structure or ground state is in some doubt; see the notes after the results.", "structure": {"cell": {"a": 5.052, "c": 6.795}, "sites": [["Sr", "1a", 0, 0, 0], ["Al", "1b", 0, 0, 0.5], ["P", "2d", "1/3", "2/3", 0.2614], ["O", "2d", "1/3", "2/3", 0.0359], ["O", "6i", 0.1677, 0.8323, 0.3314]], "relaxed_in": "r²SCAN", "starting_structure": "a calculated one from the Alexandria database"}, "values": {"band_gap_eV": 0.0, "gap_of_one_spin_eV": 7.83, "sizes_of_the_largest_moments_within_atomic_spheres_μB": {"O": 0.18}}, "ground_state": {"method": "r²SCAN", "program": "dft", "energy_above_hull_meV_per_atom": 95, "band_gap_eV": 0.0, "magnetic_order": "ferromagnetic", "kind_of_order_is_decided_in_this_method": false}, "notes_on_the_results": {"notes": ["It is a half-metal in HSE06: the majority spin has a gap of 7.83 eV, with the Fermi level about 0.4 eV above the gap's lower edge.", "In r²SCAN it isn't a half-metal.", "The remaining notes are on the crystal's structure and ground state.", "The magnetic order is undecided, since a rougher run with opposed spins, which are slight within the atomic spheres, ended near or below parallel spins and wasn't followed up.", "The ground state's Fermi level lies about 0.3 eV below a gap of about 6.4 eV, with 1 hole between them for every 12 atoms. The crystal's carriers and moments are those of holes in its anions' p bands. A functional without exact exchange spreads such holes too far, and so can a hybrid on the same symmetric structure. A real crystal would probably trap them, on single anions or in bonds between two, and not be a magnetic metal."]}, "run_times": {"this_property": ["HSE06 single point with band energies (12 atoms, 108 k-points, bands at 4 k-points, spin-polarised): 39 s on 16 vCPUs (AMD EPYC)."]}}